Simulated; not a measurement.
{"formula": "SrTiN2", "space_group": "P4/nmm", "property": "point defect", "of": {"defect": "Cr on Ti's site"}, "method": {"name": "r²SCAN supercell at one k-point, searched from several starting structures in PBEsol, relaxed in VASP, given its energies by single points in our DFT code, corrected for its size, and set against HSE06's band edges", "program": "VASP 6.6.1 for the supercells' structures, with our DFT code for their energies, our DFT code for the band edges and the permittivity, and pydefect 0.10.1 for the correction", "known_error": "Twenty-nine levels of Ti to Cu, nearly all in tetrahedral semiconductors, were 0.2 eV from measured ones on average, but both in gaps of over 3.5 eV were 0.8 too high; formation energies were 0.5 eV off for Schottky and Frenkel pairs, nearly all in halides, and a like calculation of neutral oxygen vacancies was 0.8 eV off. All those tests but the oxygen vacancies' had VASP's energies for the supercells, and not our DFT code's. The cells weren't relaxed again in our DFT code, which would usually change the energies only slightly. A capture's relaxation and emission peak are more sensitive to that."}, "notes": ["Charges from +2 to 0 were calculated, in a supercell of 64 atoms whose images lie 10.9 Å apart. There, at one mean-value k-point, away from Γ, VASP relaxed 15 defect structures with PBEsol, and then, with r²SCAN, the best at each charge that the defect held. A relaxation stops, often at its first step in the second functional, once it is predicted to gain under 4 meV more in the first or 8 meV in the second, and that gain is counted. One that runs out of steps may have up to 50 meV left. The size correction (after Kumagai and Oba) uses a static permittivity of 19 to 28 by axis.", "The remaining notes are on the crystal's structure and ground state.", "The gap in r²SCAN is typically 20 to 30% too narrow, by our tests."], "caution": "Some of these results are doubtful; see the notes after them.", "values": {"host_band_gap_eV": 1.96, "stable_charges": [2, 1, 0], "further_charges_may_be_stable": true, "transition_levels": [{"charges": "+2/+1", "above_valence_band_eV": 0.36, "below_conduction_band_eV": 1.59}, {"charges": "+1/0", "above_valence_band_eV": 1.7, "below_conduction_band_eV": 0.26}], "formation_energy_with_fermi_level_at_valence_band_top_eV": {"+2": -1.21, "+1": -0.85, "0": 0.85}, "formation_energy_with_fermi_level_in_mid_gap_eV": 0.13, "growth_for_these_energies": {"favours_the_defect": "most", "chemical_potentials_from_elements_at_0_K_eV": {"Cr": 0.0, "Ti": -2.29}, "in_equilibrium_with": ["solid CrN from the Materials Project", "solid Sr₂CrN₃"]}, "unpaired_electrons": {"+2": 0, "+1": 1, "0": 2}, "capture_of_a_carrier": {"charge_before": 2, "captures": "electron", "zero_phonon_line_eV": 1.59, "relaxation_energy_eV": 0.39, "mean_phonon_energy_meV": 84, "huang_rhys_factor": null, "classical_barrier_to_nonradiative_capture_eV": null, "emission_peak_if_radiative_eV": 1.2, "emission_width_at_300_K_eV": 0.44}}, "structure": {"origin_choice": 2, "cell": {"a": 3.879, "c": 7.706}, "sites": [["Sr", "2c", 0.25, 0.25, 0.3382], ["Ti", "2c", 0.25, 0.25, 0.9133], ["N", "2a", 0.75, 0.25, 0], ["N", "2c", 0.25, 0.25, 0.6765]], "relaxed_in": "r²SCAN", "starting_structure": "a calculated one from the Materials Project"}, "ground_state": {"method": "r²SCAN", "program": "our DFT code", "energy_above_hull_meV_per_atom": 0, "magnetic_order": "none"}, "notes_on_the_results": {"notes": ["Aligned by the mean electrostatic potential, HSE06's valence-band top lies 0.46 eV below r²SCAN's, and its conduction-band bottom 0.32 eV above r²SCAN's, whose gap is 1.17 eV with the supercell's settings. Unless it is said below, a deep level stays put while those edges move, so its depth changes by that edge's shift.", "The formation energies and levels are from single points in our DFT code with r²SCAN, at the same k-point, on the structures that VASP relaxed: the perfect cell's and the defect's at charges of +2, +1 and 0. The elements' energies are our DFT code's too, as the chemical potentials are. The structures, the spins, the orbitals that decide which states count and the relaxation that follows a capture are VASP's. So are r²SCAN's own gap and band edges above.", "At a charge of +2, it has 5 N at 1.64 to 1.96 Å, where Ti had 5 N at 1.82 to 2.05 Å. At a charge of +1, with one unpaired electron and 83% of the atoms' spin on one Cr, it has 5 N at 1.65 to 1.98 Å, where Ti had 5 N at 1.82 to 2.05 Å. At a charge of 0, with two unpaired electrons and 82% of the atoms' spin on one Cr, it has 5 N at 1.77 to 2.01 Å, where Ti had 5 N at 1.82 to 2.05 Å.", "At a charge of +2 the defect can capture an electron from the conduction-band bottom, which frees 1.59 eV. The atoms then move, by 0.8 amu^½ Å in mass-weighted distance, and give 0.39 eV to phonons, so the emission peaks at 1.20 eV. Of that relaxation, 0.18 eV is the correction for the cell's size, mostly for the ions' polarisation beyond it. The motion and its forces are only those within the cell. By the forces that set off that motion, the phonons' mean energy is 84 meV. That makes the band 0.43 eV wide at half its height in the cold, and 0.44 eV at 300 K. The classical barrier to capture and the Huang–Rhys factor are too sensitive to the small forces that were left on the initial structure to be given. Any error in HSE06's gap passes into these energies. Stiff modes rule the phonons' mean energy, so a Huang–Rhys factor made from it would be a lower bound. This isn't the light of a transition within Cr's own d or f shells, which wasn't calculated. In our tests in GaN, this method's emission peaks were 0.15 to 0.9 eV too low.", "Where Cr has a partly filled d or f shell, its levels are less sure, since r²SCAN misplaces such a shell. No run was made at a negative charge, since the search stops where PBEsol shows no level of the defect's own for more electrons, so such a state isn't ruled out.", "N₂ is taken as no richer than at 1000 K and 1 bar, and all else is at 0 K. With the Fermi level less than 0.85 eV above the valence-band top its energy is below zero, so it would form until it had pushed the Fermi level back.", "The level (+2/+1) lies inside r²SCAN's own valence band, and would leave the gap if it moved with that edge to HSE06's. Only the nearest neighbours are listed, so longer bonds may be left out."]}, "run_times": {"this_property": ["Our DFT code, r²SCAN single point, 5 runs: from 4 s (8 atoms, 72 k-points) to 34 s (64 atoms, 1 k-point, spin-polarised) on 4 vCPUs, summing to 1.7 min.", "Our DFT code, HSE06 single point with band energies (8 atoms, 128 k-points, bands at 4 k-points): 36 s on 16 vCPUs (Intel Xeon).", "Our DFT code, r²SCAN single point with band energies (8 atoms, 216 k-points, bands at 4 k-points): 6 s on 4 vCPUs (Intel Xeon 6975P-C).", "Our DFT code, r²SCAN DFPT Γ-point phonons, permittivity and Born charges with their ground state (8 atoms, 192 k-points, further k-points of its own for the field's response): 53 s on 4 vCPUs (Intel Xeon 6975P-C).", "pydefect, finite-size charge corrections, 12 runs: 2 to 3 s each on 4 vCPUs, summing to 29 s.", "Its runs, timed or not, include those on the perfect crystal, and any on an element, but not those behind its hull of competing phases."]}}